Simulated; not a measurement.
{"formula": "BaSi6ON8", "space_group": "Imm2", "property": "point defect", "of": {"defect": "O vacancy"}, "method": {"name": "r²SCAN supercell at one k-point, searched from several starting structures in PBEsol, corrected for its size, and set against HSE06's band edges", "program": "VASP 6.6.1, with our DFT code for the band edges and the permittivity, and pydefect 0.10.1 for the correction", "known_error": "Seven anion vacancies' levels were 0.6 eV from measured ones on average; formation energies were 0.5 eV off for Schottky and Frenkel pairs, nearly all in halides, and a like calculation of neutral oxygen vacancies was 0.8 eV off."}, "notes": ["Charges from +2 to −4 were calculated, in a supercell of 64 atoms whose images lie 9.5 Å apart. There, at one mean-value k-point, away from Γ, VASP relaxed 19 defect structures with PBEsol, and then, with r²SCAN, the best at each charge that the defect held. A relaxation stops, often at its first step in the second functional, once it is predicted to gain under 4 meV more in the first or 8 meV in the second, and that gain is counted. One that runs out of steps may have up to 50 meV left. The size correction (after Kumagai and Oba) uses a static permittivity of 11.3 to 11.9 by axis.", "The remaining notes are on the crystal's structure and ground state.", "The gap in r²SCAN is typically 20 to 30% too narrow, by our tests."], "caution": "Some of these results are doubtful; see the notes after them.", "structure": {"cell": {"a": 8.12, "b": 9.717, "c": 4.841}, "sites": [["Ba", "2a", 0, 0, 0], ["Si", "4d", 0, 0.339, 0.4615], ["Si", "8e", 0.1959, 0.3406, 0.9653], ["O", "2b", 0, 0.5, 0.379], ["N", "4c", 0.2282, 0, 0.4356], ["N", "4d", 0, 0.3121, 0.8111], ["N", "8e", 0.1747, 0.2776, 0.3037]], "relaxed_in": "r²SCAN", "starting_structure": "a calculated one from the Materials Project"}, "values": {"host_band_gap_eV": 5.62, "stable_charges": [0, -1, -2], "further_charges_may_be_stable": true, "transition_levels": [{"charges": "0/-1", "above_valence_band_eV": 4.68, "below_conduction_band_eV": 0.94}, {"charges": "-1/-2", "above_valence_band_eV": 4.92, "below_conduction_band_eV": 0.71}], "formation_energy_with_fermi_level_at_valence_band_top_eV": {"0": 0.53, "-1": 5.21, "-2": 10.13, "-3": 15.82, "-4": 22.01}, "formation_energy_with_fermi_level_in_mid_gap_eV": 0.53, "growth_for_these_energies": {"favours_the_defect": "most", "chemical_potentials_from_elements_at_0_K_eV": {"O": -4.93}, "in_equilibrium_with": ["solid BaSi₆N₈ from the Materials Project"]}, "opposite_growth": {"chemical_potentials_from_elements_at_0_K_eV": {"O": -3.99}, "in_equilibrium_with": ["N₂ gas at 1000 K and 1 bar", "solid Si₃N₄ from the Materials Project", "solid Ba₃Si₆O₉N₄ from the Materials Project"], "adds_to_formation_energy_eV": 0.95}, "unpaired_electrons": {"0": 0, "-1": 1, "-2": 0}, "capture_of_a_carrier": {"charge_before": -1, "captures": "hole", "zero_phonon_line_eV": 4.68, "relaxation_energy_eV": 0.89, "mean_phonon_energy_meV": 85, "huang_rhys_factor": 10.5, "classical_barrier_to_nonradiative_capture_eV": 4.02, "emission_peak_if_radiative_eV": 3.79, "emission_width_at_300_K_eV": 0.67}}, "ground_state": {"method": "r²SCAN", "program": "our DFT code", "energy_above_hull_meV_per_atom": 0, "magnetic_order": "none"}, "notes_on_the_results": {"notes": ["Aligned by the mean electrostatic potential, HSE06's valence-band top lies 0.66 eV below r²SCAN's, and its conduction-band bottom 0.19 eV above r²SCAN's, whose gap is 4.77 eV with the supercell's settings. Unless it is said below, a deep level stays put while those edges move, so its depth changes by that edge's shift.", "At a charge of +2, its 2 nearest Si (at first 1.61 Å away) move about 0.4 Å outwards. At a charge of 0, its 2 nearest Si (at first 1.61 Å away) move about 0.25 Å inwards. At a charge of −1, with one unpaired electron and 57% of the atoms' spin on two Si and four N, its 2 nearest Si (at first 1.61 Å away) move about 0.35 Å inwards. At a charge of −2, its 2 nearest Si (at first 1.61 Å away) move about 0.4 Å inwards.", "At a charge of −1 the defect can capture a hole from the valence-band top, which frees 4.68 eV. The atoms then move, by 1.3 amu^½ Å in mass-weighted distance, and give 0.89 eV to phonons, so the emission peaks at 3.79 eV. Of that relaxation, 0.33 eV is the correction for the cell's size, mostly for the ions' polarisation beyond it. The motion and its forces are only those within the cell. By the forces that set off that motion, the phonons' mean energy is 85 meV, and so the Huang–Rhys factor is 10. That makes the band 0.65 eV wide at half its height in the cold, and 0.67 eV at 300 K. The two states' parabolas cross 4.0 eV up, which is the classical barrier to capture without light. Any error in HSE06's gap passes into these energies. Stiff modes rule the phonons' mean energy, so the Huang–Rhys factor is a lower bound. The hole is taken from its band's edge, though by this method it first traps itself in this crystal, by 0.46 eV, which would lower the zero-phonon line by as much. In our tests in GaN, this method's emission peaks were 0.15 to 0.9 eV too low.", "Not every starting structure settled in the search for a distortion that traps an electron at a charge of +2, so a lower state at a charge of +1 may have been missed.", "These further numbers aren't settled. At a charge of +1 the search for a trapped electron found one that is bound by 4.48 eV, but its level reached the gap's other edge, where this method can't follow it. The distortion that traps the electron costs 0.97 eV, so that its light would peak at 0.17 eV.", "At a charge of +2, but for the move of the valence-band top to HSE06's, holes are bound hardly more deeply than in the perfect crystal, if at all, and may lie on the host. So that charge isn't counted. Whether a charge more positive than 0 is stable isn't known, since that turns on an energy that this method can't give.", "These numbers aren't settled, and are only for information. With the Fermi level at the valence-band top, the formation energy came out at −1.22 eV at a charge of +2 and 0.58 eV at +1. Counted from the valence-band top, the runs put the level (+2/0) at 0.88 eV.", "N₂ and O₂ are taken as no richer than at 1000 K and 1 bar, and all else is at 0 K. With the Fermi level less than 0.56 eV below the conduction-band bottom its energy is below zero, so it would form until it had pushed the Fermi level back.", "The size correction reaches 3.1 eV, so the energy at a charge of −3 and −4 is less sure. The charge −1 is stable by only 0.12 eV, which is within this method's error, so it may not be stable at all. HSE06 often makes so wide a gap too narrow, by a few tenths of an eV or, in the widest, by over 2 eV, so levels may lie further from one edge or both than is given, and one just inside the true gap may be missed. The edges' error also passes into the formation energies of charged states, and of those with a shallow or localised carrier."]}, "run_times": {"this_property": ["Our DFT code, r²SCAN single point (16 atoms, 45 k-points): 7 s on 4 vCPUs (AMD EPYC).", "Our DFT code, HSE06 single point with band energies (16 atoms, 32 k-points, bands at 3 k-points): 35 s on 16 vCPUs (AMD EPYC).", "Our DFT code, r²SCAN single point with band energies (16 atoms, 108 k-points, bands at 4 k-points): 18 s on 4 vCPUs (AMD EPYC).", "Our DFT code, r²SCAN DFPT Γ-point phonons, permittivity and Born charges with their ground state (16 atoms, 45 k-points, further k-points of its own for the field's response): 31 s on 16 vCPUs (AMD EPYC).", "pydefect, finite-size charge corrections, 29 runs: 2 to 3 s each on 4 vCPUs, summing to 60 s.", "Its runs, timed or not, include those on the perfect crystal, and any on an element, but not those behind its hull of competing phases."]}}